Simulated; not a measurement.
{"formula": "KNa2P3O6N3H3·2H2O", "space_group": "P-1", "property": "relaxed structure and formation energy", "method": {"name": "r²SCAN", "program": "dft", "known_error": "On oxides and halides in our tests, it missed measured formation enthalpies by 0.07 eV per atom and volumes by 1% on average. Its competing phases and elements may have used any of our builds. Put on one zero, their energies agreed within 0.13 meV per atom in nine of ten, but about one magnetic run in fifty ended in another state."}, "notes": ["The hull is built from a list of measured and predicted phases of these elements, in the same method. Most of those were relaxed by a learned potential and then loosely by DFT, which in a few left the potential's cell as it was.", "The formation energy leaves out zero-point energy, which matters with so much hydrogen, and in our tests those of compounds rich in N–H bonds lay 0.06 to 0.19 eV per atom below their measured enthalpies.", "A label such as Na1 counts that element's sites, in the structure's order.", "Our list of phases has no other structure of this formula, so none was compared.", "The gap in r²SCAN is typically 20 to 30% too narrow, by our tests."], "values": {"formation_energy_eV_per_atom": -1.512, "energy_above_hull_meV_per_atom": 62, "cohesive_energy_eV_per_atom": 4.29, "band_gap_eV": 5.63, "gap_is_direct": false, "least_direct_gap_eV": 5.66, "density_g_per_cm3": 2.33, "volume_Å3_per_atom": 10.53, "magnetic_order": "none", "dimensions_of_bonding": 3, "is_polar": false, "nearest_neighbours_Å": {"O–H": 0.97, "N–H": 1.02, "P–O": 1.5, "Na–O": 2.31, "K–O": 2.71}, "neighbours": {"K": "7 O at 2.71 to 3.33 Å and 1 N at 3.15 Å [1 more O at 3.58 Å]", "Na1": "6 O at 2.40 to 2.60 Å [NaO₆ octahedron, angles 79 to 108°]", "Na2": "6 O at 2.31 to 2.56 Å [NaO₆ octahedron, uneven bonds, angles 79 to 99°]", "P1, P2 and P3": "2 O at 1.50 to 1.51 Å (119 to 120° apart) and 2 N at 1.68 to 1.70 Å", "O1": "1 P at 1.51 Å, 1 Na at 2.60 Å and 1 K at 3.33 Å", "O2": "1 P at 1.50 Å, 2 Na at 2.33 and 2.44 Å and 1 K at 2.74 Å", "O3": "1 P at 1.51 Å and 2 K at 2.86 and 3.13 Å", "O4": "1 P at 1.50 Å, 1 Na at 2.43 Å and 1 K at 2.74 Å", "O5": "2 H at 0.97 and 0.99 Å (106° apart), 2 Na at 2.31 and 2.56 Å (Na–O–Na 83°) and 1 K at 3.20 Å", "O6": "1 P at 1.50 Å and 3 Na (1 at 2.31, 1 at 2.40 and 1 at 2.43 Å)", "O7": "1 P at 1.50 Å and 2 Na at 2.33 and 2.43 Å", "O8": "2 H at 0.97 and 0.98 Å (105° apart), 1 Na at 2.42 Å and 1 K at 2.71 Å", "N1 and N3": "1 H at 1.02 to 1.03 Å and 2 P at 1.68 Å (P–N–P 123°)", "N2": "1 H at 1.02 Å, 2 P at 1.70 Å (P–N–P 123°) and 1 K at 3.15 Å", "H1 and H5": "1 N at 1.02 Å, facing 1 O at 2.00 to 2.19 Å (N–H···O 162 to 164°)", "H2": "1 N at 1.03 Å, facing 1 O at 1.90 Å (N–H···O 176°)", "H3": "1 O at 0.99 Å, facing 1 O at 1.70 Å (O–H···O 173°)", "H4 and H7": "1 O at 0.97 to 0.98 Å, facing 1 O at 1.81 to 1.91 Å (O–H···O 171 to 173°)", "H6": "1 O at 0.97 Å, facing 1 O at 2.15 Å (O–H···O 150°)"}, "shortest_distances_of_other_pairs_Å": {"Na–Na": 3.23, "K–Na": 3.52}, "lowest_mixture_of_other_formulas": [{"formula": "NaPO3NH3", "space_group": "P6_3", "share_of_atoms": 0.75, "formation_energy_eV_per_atom": -1.535, "structure_is_from": "the Materials Project"}, {"formula": "KPO2NH", "space_group": "R-3", "share_of_atoms": 0.25, "formation_energy_eV_per_atom": -1.688, "structure_is_from": "the Materials Project"}], "energy_above_that_mixture_meV_per_atom": 62}, "structure": {"cell": {"a": 7.904, "b": 7.984, "c": 8.479, "alpha": 76.31, "beta": 83.3, "gamma": 77.03}, "sites": [["K", "2i", 0.1199, 0.214, 0.4502], ["Na", "2i", 0.3508, 0.3477, 0.0055], ["Na", "2i", 0.4277, 0.4863, 0.3342], ["P", "2i", 0.0518, 0.6643, 0.151], ["P", "2i", 0.2493, 0.7904, 0.8449], ["P", "2i", 0.2883, 0.9111, 0.1398], ["O", "2i", 0.1399, 0.3226, 0.8024], ["O", "2i", 0.1781, 0.4961, 0.2089], ["O", "2i", 0.1968, 0.8813, 0.6748], ["O", "2i", 0.2605, 0.0892, 0.1794], ["O", "2i", 0.269, 0.5568, 0.5647], ["O", "2i", 0.4004, 0.6371, 0.8659], ["O", "2i", 0.4446, 0.7722, 0.1964], ["O", "2i", 0.4531, 0.1959, 0.5109], ["N", "2i", 0.0737, 0.7194, 0.9468], ["N", "2i", 0.1091, 0.8272, 0.2182], ["N", "2i", 0.2875, 0.9416, 0.9364], ["H", "2i", 0.0048, 0.927, 0.2264], ["H", "2i", 0.0416, 0.2149, 0.1026], ["H", "2i", 0.2218, 0.4769, 0.658], ["H", "2i", 0.2457, 0.6717, 0.5924], ["H", "2i", 0.2573, 0.0702, 0.8759], ["H", "2i", 0.4439, 0.8707, 0.5368], ["H", "2i", 0.4838, 0.1976, 0.6192]], "relaxed_in": "r²SCAN", "before_relaxation": {"source": "a calculated one from the Materials Project", "space_group": "P-1", "cell": {"a": 8.088, "b": 8.181, "c": 8.659, "alpha": 75.22, "beta": 82.26, "gamma": 76.03}, "sites": [["K", "2i", 0.1364, 0.2028, 0.4427], ["Na", "2i", 0.3536, 0.344, 0.0093], ["Na", "2i", 0.4309, 0.4865, 0.3398], ["P", "2i", 0.0582, 0.6607, 0.1546], ["P", "2i", 0.2471, 0.7872, 0.8458], ["P", "2i", 0.2877, 0.9076, 0.1327], ["O", "2i", 0.1309, 0.3237, 0.7937], ["O", "2i", 0.1843, 0.4922, 0.2104], ["O", "2i", 0.1953, 0.8751, 0.6762], ["O", "2i", 0.255, 0.0845, 0.1692], ["O", "2i", 0.274, 0.5523, 0.5704], ["O", "2i", 0.3989, 0.6358, 0.8673], ["O", "2i", 0.4469, 0.7733, 0.1878], ["O", "2i", 0.4542, 0.1948, 0.5232], ["N", "2i", 0.0752, 0.7172, 0.9519], ["N", "2i", 0.1161, 0.8199, 0.2173], ["N", "2i", 0.2832, 0.9377, 0.9321], ["H", "2i", 0.0116, 0.9171, 0.2295], ["H", "2i", 0.0409, 0.2155, 0.0932], ["H", "2i", 0.2188, 0.4707, 0.6566], ["H", "2i", 0.2418, 0.6652, 0.5995], ["H", "2i", 0.2474, 0.0655, 0.8729], ["H", "2i", 0.4366, 0.8622, 0.5233], ["H", "2i", 0.4776, 0.2017, 0.6308]]}}, "notes_on_the_results": {"notes": ["DFT reaches this structure both by itself and after a learned potential has taken the relaxation's first steps. No distortion of lower symmetry was looked for, except any that an order of spins or orbitals brings, so the crystal may be unstable against one.", "Through its 6 O, Na1 shares edges with 3 Na, and corners with 6 P. Through its 6 O, Na2 shares edges with 3 Na, and corners with 3 P. Through its 2 O and 2 N, each P shares corners with 3 Na and 2 P (P–N–P 123°). That count leaves out K.", "The formation energy is relative to bcc K, bcc Na, black P (measured enthalpies usually start from red P or else from white P, which lies higher), O₂ molecules, N₂ molecules and H₂ molecules.", "The relaxed crystal is itself among the listed phases, one from the Materials Project, and the Materials Project or the COD lists a sample in its space group.", "No moments survive from a start with parallel spins.", "The band gap is indirect, from the zone-boundary point k = (0.5, 0.5, 0) to Γ. The least direct gap lies at Γ. Here k is in the reciprocal axes of the conventional cell."]}, "run_times": {"relaxation_and_ground_state": ["The learned potential PET-MAD, first guess at the structure, which DFT may not use (48 atoms): 32 s on 4 vCPUs (AMD EPYC).", "r²SCAN single point, 3 runs (48 atoms): from 14 s (18 k-points, spin-polarised) to 23 s (80 k-points) on 16 vCPUs (AMD EPYC), summing to 57 s.", "r²SCAN relaxation, 2 runs (48 atoms, 7 steps): 13 s (12 k-points) and 24 s (3×3×3 k-mesh) on 16 vCPUs (AMD EPYC).", "r²SCAN single point with band energies, 2 runs (48 atoms, 3×3×3 k-mesh): 25 s (bands at 52 k-points) and 28 s (bands at 90 k-points) on 16 vCPUs (AMD EPYC).", "Together these used 41 vCPU-minutes."]}}